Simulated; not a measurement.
{"formula": "PbSe3", "space_group": "P2_1/m", "property": "point defect", "of": {"defect": "Pb vacancy"}, "method": {"name": "r²SCAN+rVV10 supercell at one k-point, searched from several starting structures in PBEsol, corrected for its size, and set against HSE06's band edges", "program": "VASP 6.6.1, with our DFT code for the band edges and the permittivity, and pydefect 0.10.1 for the correction", "known_error": "This sort of defect wasn't checked systematically, but donors' levels deeper than 0.1 eV were 0.4 eV from measured ones on average, and anion vacancies' 0.6 eV; formation energies were 0.5 eV off for Schottky and Frenkel pairs, nearly all in halides, and a like calculation of neutral oxygen vacancies was 0.8 eV off."}, "notes": ["Only the nearest neighbours are listed, so longer bonds may be left out.", "The remaining notes are on the crystal's structure and ground state.", "Without spin–orbit coupling, the gap in r²SCAN+rVV10 of a compound of Pb, Bi or Po can be far wider than the real one, as it is in PbTe and Bi₂Te₃."], "caution": "Some of these results are doubtful; see the notes after them.", "values": {"stable_charges": null, "transition_levels": null, "formation_energy_with_fermi_level_at_valence_band_top_eV": null, "formation_energy_with_fermi_level_in_mid_gap_eV": null}, "structure": {"cell": {"a": 6.066, "b": 4.195, "c": 9.632, "beta": 105.53}, "sites": [["Pb", "2e", 0.2191, 0.25, 0.4126], ["Se", "2e", 0.6929, 0.25, 0.3772], ["Se", "2e", 0.7371, 0.25, -0.0548], ["Se", "2e", 1.0277, 0.25, 0.8506]], "relaxed_in": "r²SCAN+rVV10", "starting_structure": "a calculated one from the Alexandria database"}, "ground_state": {"method": "r²SCAN+rVV10", "program": "our DFT code", "energy_above_hull_meV_per_atom": 93, "magnetic_order": "none"}, "notes_on_the_results": {"notes": ["Charges from +2 to −2 were calculated, in a supercell of 48 atoms whose images lie 9.9 Å apart. There, at one mean-value k-point, away from Γ, VASP relaxed 17 defect structures with PBEsol, and then, with r²SCAN+rVV10, the best at each charge that the defect held. A relaxation stops, often at its first step in the second functional, once it is predicted to gain under 4 meV more in the first or 8 meV in the second, and that gain is counted. One that runs out of steps may have up to 50 meV left. The size correction (after Kumagai and Oba) uses a static permittivity of 16 to 43 by axis, from our DFT code's perturbation theory with r²SCAN. That functional gives this crystal a direct gap of only 0.37 eV, so the permittivity is a rough one, from a coarse k-mesh that avoids the points of high symmetry.", "The band edges are HSE06's, by our DFT code, 0.5 eV apart. Aligned by the mean electrostatic potential, HSE06's valence-band top lies 0.08 eV below r²SCAN+rVV10's, and its conduction-band bottom 0.10 eV above r²SCAN+rVV10's, whose gap is 0.30 eV with the supercell's settings. These values leave out spin–orbit coupling, which narrows the ground state's gap by 0.05 eV. Unless it is said below, a deep level stays put while those edges move, so its depth changes by that edge's shift.", "The defect's levels aren't settled, since at a charge of +2 the whole cell rearranged. Started from the same rearrangement, the perfect supercell gains nothing that matters in PBEsol, so the rearrangement is the defect's own, and reaches too far for this cell.", "The study goes on without counting those runs of the defect, so none of the numbers below is settled. That leaves no calculated state at a charge of +2, though one there may be stable. It may lie far lower, so any formation energy below may be far too high, and any charge beyond those that were calculated is a guess. As the Fermi level rises through the gap, the defect's charge goes from +1 to 0, then −2. (+1/0) lies 0.01 eV above the valence-band top and 0.47 eV below the conduction-band bottom. (0/−2) isn't settled: at a charge of −1, its hole might trap itself in so polar a crystal, and no distortion that would trap it was calculated. Whatever that state's energy, the charges 0 and −2 cross 0.08 eV above the valence-band top and 0.39 eV below the conduction-band bottom. The charge of 0 may not be stable at all, since the state at a charge of −1 may lie lower.", "At a charge of 0, one Se atom nearby moves 1.0 Å towards the site, and then has 1 Se at 2.41 Å, while 2 other Se atoms move 0.8 Å towards the site. At a charge of +1, with one unpaired electron and 63% of the atoms' spin on two Se and one Pb, one Se atom nearby moves 1.2 Å towards the site, and then has 1 Se at 2.41 Å, while 2 other Se atoms move 0.6 to 0.8 Å towards the site. At a charge of −2, its 6 nearest Se (at first 2.86 to 3.32 Å away) move by up to 0.1 Å outwards and 0.2 Å inwards.", "Formation energy, not settled: 1.38 eV with the Fermi level in mid-gap (1.68 eV at the valence-band top and 0.90 eV at the conduction-band bottom), under the conditions of growth that favour the defect most, with a chemical potential, counted from the element at 0 K, of −1.34 eV for Pb, in equilibrium with elemental Se and solid PbSe from the Materials Project. These energies put the crystal 93 meV per atom above its competing phases of other formulas, so it is taken as level with them, which narrows the chemical potentials' range or fixes them.", "At a charge of +2 and −2 at least one starting structure didn't settle, or rearranged the whole cell, and is left out.", "These further numbers aren't settled. A state at a charge of −1 isn't counted, since a carrier might trap itself more deeply. A state at a charge of +2 isn't counted, since the whole cell rearranged. If they are counted, then by r²SCAN+rVV10's own states, at +2, +1, 0, −1 and −2, the metastable (−1/−2) lies 0.05 eV above the valence-band top, and (+2/−2) lies 0.17 eV above the valence-band top. A carrier in a wide orbital is counted from its band edge there, and moves with it from r²SCAN to HSE06. The energy of so spread a hole depends on the cell. At its one k-point, the perfect crystal's highest filled level lies 0.31 eV below the valence-band top.", "The remaining notes are on the crystal's structure and ground state.", "The crystal's relaxation moved far from the starting structure."]}, "run_times": {"this_property": ["Our DFT code, r²SCAN single point, 2 runs (8 atoms): 11 s (36 k-points) and 12 s (168 k-points) on 4 vCPUs.", "Our DFT code, r²SCAN single point with band energies (8 atoms, 100 k-points, bands at 178 k-points): 11 s on 16 vCPUs (AMD EPYC).", "Our DFT code, r²SCAN single point with band energies, 5 runs (8 atoms): from 7 s (80 k-points, bands at 4 k-points) to 17 s (100 k-points, bands at 72 k-points) on 4 vCPUs, summing to 58 s.", "Our DFT code, HSE06 single point with band energies (8 atoms, 72 k-points, bands at 8 k-points): 4.6 min on 16 vCPUs (Intel Xeon).", "Our DFT code, r²SCAN DFPT permittivity and Born charges with their ground state (8 atoms, 36 k-points): 4.8 min on 4 vCPUs (AMD EPYC 9R45).", "Our DFT code, r²SCAN DFPT Γ-point phonons with their ground state (8 atoms, 36 k-points): 21 min on 4 vCPUs (Intel Xeon 6975P-C).", "pydefect, finite-size charge corrections, 18 runs: 2 to 4 s each on 4 vCPUs, summing to 47 s.", "Its runs, timed or not, include those on the perfect crystal, and any on an element, but not those behind its hull of competing phases."]}}